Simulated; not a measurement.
{"formula": "Mn2Co5Ga3", "space_group": "R-3m", "property": "electric field gradients and quadrupole couplings", "method": {"name": "r²SCAN", "program": "dft", "known_error": "In our tests on 74 crystals, none a known magnet or with a U, 83 quadrupole couplings lay typically 10% from the measured ones, but small ones can be far off, and in four salts with nearly degenerate d orbitals Fe's Mössbauer splittings were mostly 1.6 to 3 times too large."}, "notes": ["The gradients are for atoms at rest. Vzz is the tensor's principal value of largest size. A coupling is the size of eQVzz/h, for the isotope's tabulated quadrupole moment Q (Stone, IAEA, INDC(NDS)-0833, 2021). A site's number counts its element's sites in the structure's order.", "The gradients are those of the magnetic state, whose order, uneven filling of the orbitals or slight distortion can give a site a gradient or an asymmetry that the structure's symmetry forbids. Where it makes a site's atoms differ, the largest is given. An NQR line leaves out the hyperfine field of that order, which would split it.", "The remaining notes are on the crystal's structure and ground state.", "r²SCAN can give a metal moments that are too large, or that the real one lacks, and can choose the wrong order."], "caution": "The crystal's structure or ground state is in some doubt; see the notes after the results.", "values": {"sites": {"Mn1": {"Vzz_1e21_V_per_m2": -0.07, "asymmetry": 0.0, "isotope": "55Mn", "quadrupole_coupling_size_MHz": 0.565, "highest_NQR_line_MHz": 0.169}, "Mn2": {"Vzz_1e21_V_per_m2": 0.37, "asymmetry": 0.0, "isotope": "55Mn", "quadrupole_coupling_size_MHz": 2.94, "highest_NQR_line_MHz": 0.883}, "Co1": {"Vzz_1e21_V_per_m2": 0.3, "asymmetry": 0.0, "isotope": "59Co", "quadrupole_coupling_size_MHz": 3.04, "highest_NQR_line_MHz": 0.651}, "Co2": {"Vzz_1e21_V_per_m2": -1.01, "asymmetry": 0.0, "isotope": "59Co", "quadrupole_coupling_size_MHz": 10.3, "highest_NQR_line_MHz": 2.21}, "Co3": {"Vzz_1e21_V_per_m2": 0.5, "asymmetry": 0.0, "isotope": "59Co", "quadrupole_coupling_size_MHz": 5.03, "highest_NQR_line_MHz": 1.08}, "Co4": {"Vzz_1e21_V_per_m2": 1.6, "asymmetry": 0.0, "isotope": "59Co", "quadrupole_coupling_size_MHz": 16.2, "highest_NQR_line_MHz": 3.47}, "Co5": {"Vzz_1e21_V_per_m2": 1.05, "asymmetry": 0.0, "isotope": "59Co", "quadrupole_coupling_size_MHz": 10.7, "highest_NQR_line_MHz": 2.29}, "Ga1": {"Vzz_1e21_V_per_m2": -0.1, "asymmetry": 0.0, "Vzz_axis": "along c (towards a neighbouring Co)", "isotope": "69Ga", "quadrupole_coupling_size_MHz": 0.434, "highest_NQR_line_MHz": 0.217}, "Ga2": {"Vzz_1e21_V_per_m2": -0.45, "asymmetry": 0.0, "Vzz_axis": "along c (towards a neighbouring Co)", "isotope": "69Ga", "quadrupole_coupling_size_MHz": 1.87, "highest_NQR_line_MHz": 0.934}, "Ga3": {"Vzz_1e21_V_per_m2": 0.75, "asymmetry": 0.0, "Vzz_axis": "along c (towards a neighbouring Co)", "isotope": "69Ga", "quadrupole_coupling_size_MHz": 3.11, "highest_NQR_line_MHz": 1.55}, "Ga4": {"Vzz_1e21_V_per_m2": 1.52, "asymmetry": 0.0, "Vzz_axis": "along c (towards a neighbouring Co)", "isotope": "69Ga", "quadrupole_coupling_size_MHz": 6.27, "highest_NQR_line_MHz": 3.14}}}, "structure": {"cell": {"a": 4.031, "c": 49.506}, "sites": [["Mn", "6c", 0, 0, 0.0996], ["Mn", "6c", 0, 0, 0.2989], ["Co", "6c", 0, 0, 0.0497], ["Co", "6c", 0, 0, 0.1505], ["Co", "6c", 0, 0, 0.25], ["Co", "6c", 0, 0, 0.3492], ["Co", "6c", 0, 0, 0.4509], ["Ga", "3a", 0, 0, 0], ["Ga", "3b", 0, 0, 0.5], ["Ga", "6c", 0, 0, 0.2015], ["Ga", "6c", 0, 0, 0.4002]], "relaxed_in": "r²SCAN", "starting_structure": "a guess, made by putting other elements into another crystal's structure, and relaxing or resizing it with learned potentials"}, "ground_state": {"method": "r²SCAN", "program": "dft", "energy_above_hull_meV_per_atom": 0, "magnetic_order": "antiferromagnetic", "kind_of_order_is_decided_in_this_method": false}, "notes_on_the_results": {"notes": ["By Löwdin's projections, Ga2's p orbital along the axis of Vzz holds 0.82 electrons, and the two across it 0.82 each on average; Ga3's p orbital along the axis of Vzz holds 0.88 electrons, and the two across it 0.90 each on average; Ga4's p orbital along the axis of Vzz holds 0.93 electrons, and the two across it 0.95 each on average. These counts move charge from anions to cations, so they compare only between sites with like neighbours, and to about 0.03 electron. In our tests an imbalance of under 0.2 electron followed the gradient poorly.", "At Mn1, Mn2, Co1, Co2, Co3, Co4 and Co5, a coarser mesh of k-points may change the gradient by up to a quarter, or by 0.04 × 10²¹ V/m² where it is small.", "The remaining notes are on the crystal's structure and ground state.", "The magnetic order is undecided, since the lowest states are too close to rank with confidence."]}, "run_times": {"this_property": ["r²SCAN single point with electric field gradients, 2 runs (20 atoms, spin-polarised): 2.4 min (400 k-points) and 5.9 min (1,024 k-points) on 16 vCPUs (AMD EPYC).", "r²SCAN single point (20 atoms, 512 k-points, spin-polarised): 4.1 min on 16 vCPUs (AMD EPYC).", "Together these used 3.3 vCPU-hours."]}}